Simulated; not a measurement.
{"formula": "YHBr3", "space_group": "P2/c", "property": "band gap", "method": {"name": "HSE06, without phonons or spin–orbit coupling, but for the values that name the coupling", "program": "dft"}, "caution": "The crystal's structure or ground state is in some doubt; see the notes after the results.", "structure": {"cell": {"a": 7.096, "b": 7.263, "c": 13.247, "beta": 108.93}, "sites": [["Y", "4g", 0.0002, 0.2514, 0.0875], ["H", "4g", 0.0548, 0.2992, 0.7549], ["Br", "4g", 0.2414, 0.0614, -0.0031], ["Br", "4g", 0.2566, 0.4471, 0.5782], ["Br", "4g", 0.2691, 0.2506, 0.2957]], "relaxed_in": "r²SCAN+rVV10", "starting_structure": "a calculated one from the Alexandria database"}, "values": {"band_gap_eV": 5.11, "gap_type": "direct", "valence_top_at": "Γ", "conduction_bottom_at": "Γ", "least_direct_gap_eV": 5.11, "band_gap_with_spin_orbit_eV": 5.03}, "ground_state": {"method": "r²SCAN+rVV10", "program": "dft", "energy_above_hull_meV_per_atom": 59, "band_gap_eV": 4.37, "magnetic_order": "none"}, "notes_on_the_results": {"notes": ["The gap with spin–orbit coupling is HSE06's, less the 0.08 eV that the coupling takes from the gap in r²SCAN on this structure.", "The remaining notes are on the crystal's structure and ground state.", "The crystal's relaxation moved far from the starting structure."], "on_the_method": {"known_error": "In our tests on ten ionic halides to which it gave 4 to 6 eV, HSE06 was 1.1 to 2.6 eV narrower than the measured band gap."}}, "run_times": {"this_property": ["HSE06 single point with band energies (20 atoms, 12 k-points, bands at 10 k-points): 50 s on 32 vCPUs (Intel Xeon).", "r²SCAN single point (20 atoms, 18 k-points): 16 s on 4 vCPUs (Intel Xeon).", "r²SCAN single point (20 atoms, 75 k-points): 11 s on 16 vCPUs (Intel Xeon).", "r²SCAN single point with band energies, 2 runs (20 atoms, 18 k-points): 9 s (bands at 16 k-points) and 20 s (bands at 68 k-points) on 16 vCPUs (Intel Xeon).", "r²SCAN+SOC single point with band energies (20 atoms, 18 k-points, with a search for the band edges over many further k-points): 31 s on 16 vCPUs (Intel Xeon).", "Together these used 47 vCPU-minutes.", "Of these, the runs added for a study of the band edges with spin–orbit coupling (methods run: r²SCAN, r²SCAN+SOC) used 20 vCPU-minutes.", "A calculation may also rest on runs that weren't added for it."]}}